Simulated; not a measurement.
{"formula": "Hf3NbGa2", "space_group": "Cmmm", "property": "plasma frequency and Fermi velocity", "method": {"name": "r²SCAN", "program": "The DFT code and BoltzTraP2 26.3.1", "known_error": "In our tests on 28 metals, its plasma frequencies missed the measured ones by 13% in the median and were mostly too high, most of all in the magnets Fe and FeSn, at 1.7 and 2.6 times the measured."}, "notes": ["BoltzTraP2 interpolated the bands from 2106 irreducible k-points. The sums over the Fermi surface are at 300 K, without spin–orbit coupling. The plasma frequency is Drude's, unscreened. All electrons are taken to have one mean free path λ, which isn't calculated. Correlations that make electrons heavier are left out."], "values": {"plasma_frequency_eV": 3.41, "rms_fermi_velocity_1e5_m_per_s": 3.53, "resistivity_times_mean_free_path_1e-16_ohm_m2": 16.1, "lowest_plasma_frequency_eV": 2.91, "highest_plasma_frequency_eV": 3.9, "resistivity_times_mean_free_path_along_best_axis_1e-16_ohm_m2": 12.8, "resistivity_times_mean_free_path_along_worst_axis_1e-16_ohm_m2": 21.3}, "structure": {"cell": {"a": 4.413, "b": 13.885, "c": 3.668}, "sites": [["Hf", "2a", 0, 0, 0], ["Hf", "4i", 0, 0.3289, 0], ["Nb", "2c", 0.5, 0, 0.5], ["Ga", "4j", 0, 0.1545, 0.5]], "relaxed_in": "r²SCAN", "starting_structure": "a calculated one from the Alexandria database"}, "ground_state": {"method": "r²SCAN", "program": "dft", "energy_above_hull_meV_per_atom": 79, "magnetic_order": "none"}, "notes_on_the_results": {"notes": ["The plasma frequency is 3.90 eV along c, 3.36 along a and 2.91 along b, with a root mean square of 3.41. On their own k-mesh, these sums have 0.67 states per eV and atom at the Fermi level.", "The resistivity times λ is 12.8 × 10⁻¹⁶ Ω m² along c, 16.3 along a and 21.3 along b, with a harmonic mean of 16.1."]}, "run_times": {"this_property": ["r²SCAN single point with band energies (6 atoms, 384 k-points, bands at 132 k-points): 22 s on 4 vCPUs (Intel Xeon).", "r²SCAN single point with band energies, 6 runs (6 atoms, 384 k-points): from 9 s (bands at 320 k-points) to 22 s (bands at 2,106 k-points) on 16 vCPUs (AMD EPYC), summing to 74 s.", "BoltzTraP2, band interpolation and Boltzmann transport, 4 runs (6 atoms, 6 bands): from 3 s (132 irreducible k-points) to 24 s (2,106 irreducible k-points) on 4 vCPUs (AMD EPYC), summing to 35 s.", "Together these used 24 vCPU-minutes."]}}